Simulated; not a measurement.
{"formula": "Ce2AtBr5", "space_group": "Pm", "property": "relaxed structure and formation energy", "method": {"name": "r²SCAN+U (U = 1 eV on Ce)", "program": "dft", "known_error": "On oxides and halides of Ce and uranium in our tests, it missed measured formation enthalpies by 0.04 eV per atom on average."}, "notes": ["A learned potential took the relaxation's first steps, and DFT finished it. No distortion of lower symmetry was looked for, except any that an order of spins or orbitals brings, so the crystal may be unstable against one.", "The values with spin–orbit coupling rest on a further run, with no atom moved and the spins started along c. All the others leave it out.", "The hull is built from a list of measured and predicted phases of these elements, in the same method. Most of those were relaxed by a learned potential and then loosely by DFT, which in a few left the potential's cell as it was.", "The energies of the metals with a U, and of O₂, F₂ and Cl₂, each have a shift that is fitted to measured formation enthalpies.", "A label such as Ce1 counts that element's sites, in the structure's order.", "Nearly all the compounds of At from which the hull is built are copies of like elements' compounds, so a missing competing phase is likelier than usual.", "Spin–orbit coupling, left out unless a result names it, is strong in At. In our r²SCAN tests it raised four astatides' formation energies by 0.2 eV per At atom, lowered KAtF₄'s by as much, and narrowed the astatides' gaps by up to 0.9 eV.", "Astatine has no stable isotope, so this crystal is radioactive.", "The formation energy isn't corrected for spin–orbit coupling.", "In our tests on UO₂, CeO₂ and CeF₃, the gap in r²SCAN+U was about 1 to 3 eV too narrow (against the measured gaps in Chen and Kaltsoyannis, J. Phys. Chem. C 126, 11426, 2022; Lukens et al., Chemical Science, 2023; and Itoh et al., Journal of Luminescence, 2009).", "With spin–orbit coupling a gap in r²SCAN+U is usually too narrow, so it needn't be nearer the real one than the gap without.", "r²SCAN+U can choose the wrong magnetic order, or give one to a crystal that really has none."], "caution": "Some of these results are doubtful; see the notes after them.", "values": {"formation_energy_eV_per_atom": -2.099, "energy_above_hull_meV_per_atom": 9, "band_gap_eV": 1.7, "gap_is_direct": false, "least_direct_gap_eV": 1.76, "density_g_per_cm3": 5.24, "volume_Å3_per_atom": 35.23, "magnetic_order": "ferromagnetic", "kind_of_order_is_decided_in_this_method": false, "net_moment_μB_per_formula_unit": 2.0, "band_gap_with_spin_orbit_eV": 1.28, "dimensions_of_bonding": 2, "is_polar": true, "nearest_neighbours_Å": {"Ce–Br": 2.99, "Ce–At": 3.31}, "neighbours": {"Ce1": "8 Br at 2.99 to 3.31 Å and 1 At at 4.13 Å", "Ce2": "6 Br at 3.02 to 3.23 Å and 2 At at 3.31 Å", "At": "3 Ce (2 at 3.31 and 1 at 4.13 Å, the nearest two 81° apart)", "Br1": "3 Ce (2 at 3.05 and 1 at 3.31 Å)", "Br2, Br3 and Br4": "3 Ce at 3.02 to 3.23 Å", "Br5": "2 Ce at 2.99 Å (92° apart)"}, "lowest_mixture_of_other_formulas": [{"formula": "CeBr3", "space_group": "P6_3/m", "share_of_atoms": 0.5, "formation_energy_eV_per_atom": -2.246, "structure_is_from": "the Materials Project"}, {"formula": "CeAtBr2", "space_group": "P2_1/m", "share_of_atoms": 0.5, "formation_energy_eV_per_atom": -1.971, "structure_is_by_analogy": true}], "energy_above_that_mixture_meV_per_atom": 9}, "structure": {"cell": {"a": 8.249, "b": 4.288, "c": 8.563, "beta": 111.49}, "sites": [["Ce", "1a", 0, 0, 0], ["Ce", "1b", 0.3988, 0.5, 0.7233], ["At", "1a", 0.4298, 0, 0.4415], ["Br", "1a", 0.1204, 0, 0.6718], ["Br", "1a", 0.5991, 0, 0.9664], ["Br", "1b", 0.2754, 0.5, 0.0321], ["Br", "1b", 0.8008, 0.5, 0.7523], ["Br", "1b", 0.9634, 0.5, 0.2275]], "relaxed_in": "r²SCAN+U (U = 1 eV on Ce)", "before_relaxation": {"source": "a guess, made by putting other elements into another crystal's structure, with its cell estimated from like compounds, by learned potentials and a fit to DFT's volumes", "space_group": "Pm", "cell": {"a": 8.061, "b": 4.507, "c": 8.252, "beta": 118.11}, "sites": [["Ce", "1a", 0, 0, 0], ["Ce", "1b", 0.3414, 0.5, 0.6729], ["At", "1a", 0.3984, 0, 0.4113], ["Br", "1a", 0.0648, 0, 0.6319], ["Br", "1a", 0.5804, 0, 0.9439], ["Br", "1b", 0.2713, 0.5, 0.0149], ["Br", "1b", 0.7679, 0.5, 0.7381], ["Br", "1b", 0.9753, 0.5, 0.2451]]}}, "notes_on_the_results": {"notes": ["The lowest orders that were compared lie within 1 meV per magnetic atom of each other, so in this method the crystal would order only below about 10 K, if at all, unless other pairs of spins couple more strongly.", "The crystal's relaxation moved far from the starting structure.", "Through its 8 Br, Ce1 shares faces with 2 Ce, and edges with 4 Ce. Through its 6 Br, Ce2 shares edges with 6 Ce. That count leaves out At.", "The strongest bonds, judged by their lengths, form layers, and the shortest contact between those is At–Br at 3.90 Å.", "The formation energy is relative to Ce's fitted energy, solid At₂ (a calculated form, as the solid has never been made) and solid Br₂.", "Another structure of this formula, one built by analogy with a form of Ce₂IBr₅, in space group Pm too, lies 2 meV per atom above the crystal, which counts as a tie, and its volume is about 6% smaller.", "The magnetic order is undecided, since the lowest states are too close to rank with confidence.", "The gap depends on the order: in r²SCAN+U and on the same k-points, another state, with opposed spins and no net moment, has a gap that is 0.13 eV wider.", "Occupations of the f shells' natural orbitals, out of 1 for each spin, with U = 1 eV on Ce: Ce1, majority 1.00, 0.03, 0.02 × 3, 0.01 × 2 and minority 0.02 × 2, 0.01 × 4, 0.00; Ce2, majority 1.00, 0.03, 0.02 × 3, 0.01 × 2 and minority 0.02 × 2, 0.01 × 4, 0.00.", "The electrons with a U may settle in several states, and this is the lowest that a search found in this cell. The orbitals with a U have less symmetry than the starting structure, and the atoms were free to follow. The moment on Ce is the spin alone, without the orbital moment, which opposes the spin and is usually larger.", "The band gap is indirect, from Γ to the zone-boundary point k = (0.5, 0.5, 0). Both edges of the gap belong to the majority spin. The least direct gap within one spin lies at Γ. Here k is in the reciprocal axes of the conventional cell."]}, "run_times": {"relaxation_and_ground_state": ["The learned potential PET-MAD, first guess at the structure, which DFT may not use (8 atoms): 12 s on 4 vCPUs (AMD EPYC).", "r²SCAN+U single point, 19 runs: from 81 s (16 atoms, 15 k-points, spin-polarised, light settings) to 7.5 min (8 atoms, 45 k-points, spin-polarised) on 4 vCPUs (Intel Xeon), summing to 56 min.", "r²SCAN+U single point, 6 runs (spin-polarised): from 64 s (16 atoms, 40 k-points, light settings) to 18 min (16 atoms, 72 k-points) on 16 vCPUs, summing to 25 min.", "r²SCAN+U search for the lowest filling of the orbitals, 2 runs (8 atoms, 12 k-points, spin-polarised, light settings): 85 s to 4.0 min each on 4 vCPUs (Intel Xeon).", "r²SCAN+U relaxation, 9 runs (spin-polarised): from 2.5 min (8 atoms, 36 k-points, 2 steps) to 96 min (32 atoms, 54 k-points, 2 steps) on 16 vCPUs, summing to 4.9 h.", "r²SCAN+U relaxation, stopped by an error (8 atoms, 36 k-points, spin-polarised, 30 steps): 23 min on 16 vCPUs (Intel Xeon).", "r²SCAN+U single point with band energies, 2 runs (8 atoms, 216 k-points, spin-polarised): 4.3 min (bands at 30 k-points) and 5.8 min (bands at 147 k-points) on 16 vCPUs (Intel Xeon).", "r²SCAN+U single point with band energies (8 atoms, 24 k-points, bands at 15 k-points, spin-polarised): 2.8 min on 4 vCPUs (Intel Xeon).", "r²SCAN+U+SOC single point with band energies, 2 runs (8 atoms, 24 k-points): 93 s (bands at 15 k-points) and 14 min (with a search for the band edges over many further k-points) on 16 vCPUs (AMD EPYC).", "Together these used 102 vCPU-hours."]}}